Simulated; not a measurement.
{"formula": "PtSnSe", "space_group": "P2_13", "property": "Mössbauer parameters", "of": {"nucleus": "119Sn"}, "method": {"name": "r²SCAN", "program": "dft", "known_error": "In our tests its isomer shifts missed 27 measured ones by 0.12 mm/s on average, and its splittings were typically a quarter off, and too large for tin(II)."}, "notes": ["The parameters are for atoms at rest. Velocities are for the γ ray of 23.87 keV. The splitting has the sign of eQVzz, for the excited level's tabulated quadrupole moment Q of −132 mb (Stone, IAEA, INDC(NDS)-0833, 2021).", "The isomer shift is against CaSnO₃ or SnO₂, from the density at the nucleus by a straight line that is fitted to the measured shifts of 27 sites. How well it ranks similar crystals hasn't been tested.", "Spin–orbit coupling is left out, which can move the gradients at and beside Pt and Sn. In our tests it moved some heavy elements' by next to nothing, and Bi's in Bi₂Se₃ by over half."], "values": {"sites": {"Sn": {"isomer_shift_mm_per_s": 1.99, "quadrupole_splitting_mm_per_s": -1.87, "Vzz_1e21_V_per_m2": 22.5, "asymmetry": 0, "Vzz_axis": "along ⟨111⟩ (towards a neighbouring Se)"}}}, "structure": {"cell": {"a": 6.319}, "sites": [["Pt", "4a", 0.003, 0.003, 0.003], ["Sn", "4a", 0.378, 0.378, 0.378], ["Se", "4a", 0.6221, 0.6221, 0.6221]], "relaxed_in": "r²SCAN", "starting_structure": "a calculated one from the Materials Project"}, "ground_state": {"method": "r²SCAN", "program": "dft", "energy_above_hull_meV_per_atom": 7, "magnetic_order": "none"}, "notes_on_the_results": {"notes": ["By Löwdin's projections, Sn's valence shell holds 1.50 s and 2.34 p electrons, of which the p orbital along the axis of Vzz holds 0.60 electrons, and the two across it 0.87 each on average. These counts move charge from anions to cations, so they compare only between sites with like neighbours, and to about 0.03 electron. In our tests such counts followed large changes of a gradient, but not always those of about 10%. In a few test crystals an s electron was worth about +3.6 mm/s of shift, and a p electron −0.4.", "The remaining notes are on the crystal's structure and ground state.", "The crystal lies 7 meV per atom above another structure of this formula, one built by analogy with a form of PtGeSe, in space group Pca2_1.", "At its size, the gap in r²SCAN is typically 20 to 40% too narrow, by our tests, and can be under half the real one."]}, "run_times": {"this_property": ["r²SCAN single point with electric field gradients (12 atoms, 250 k-points): 16 s on 4 vCPUs (AMD EPYC).", "r²SCAN single point (12 atoms, 250 k-points): 20 s on 4 vCPUs (AMD EPYC).", "Together these used 2.4 vCPU-minutes."]}}